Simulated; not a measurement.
{"step": "MoO2* → MoO* + O*", "covered_by": "Si*, 20 in the cell, or 14.8 a nm²", "face": "Mo₃Si(110)", "about": "Part of a network of reactions for the thermal atomic layer deposition of Mo3Si on itself. The slab was cut from the crystal at rev-vdW-DF2's lattice (a = 4.891 Å), and is 6.7 Å thick, with its lowest 44% of atoms held and Si outermost. In rev-vdW-DF2 it had the lowest surface energy of 15 endings of 5 low-index faces that aren't polar, each in its smallest cell, at chemical potentials midway between those of the film's equilibria with its two neighbouring solids. In rev-vdW-DF2's tests of this slab with Cl, CO and an adatom, a finer k-mesh than the energies' moved an energy of adsorption by up to 0.008 eV (0.5%), a wider cell (where the site was the same) by 0.005 eV (0.3%), and more held layers by 0.05 eV (3.1%), where the percentages are of those energies' mean size.", "method": "Plane-wave PAW DFT in our DFT code. rev-vdW-DF2 made the structures and vibrations, from starts that learned potentials proposed, and r²SCAN+rVV10, optB88-vdW and RPBE are single points on those structures. optB88-vdW is close kin to rev-vdW-DF2, so their agreement shows little. RPBE has no dispersion, so it binds large fragments too weakly, to the slab and to each other. A star marks what is adsorbed. Energies are electronic, with no zero-point energy unless they say so. PET-MAD ran with D3 dispersion. The slab is Mo48Si24, with its lowest 32 atoms held, in a cell of 1.35 nm² by 25 Å, with a dipole correction. Its k-mesh is 2×2 shifted for structures and 3×3 shifted for energies, which are extrapolated from a Gaussian smearing of 0.2 eV. Each energy had a search for lower electronic states. rev-vdW-DF2's also tested for a magnet, and the other methods have spin only where it found one. In a bond or a structure the slab's atoms are marked (s) and the layer's (l), and z is from the slab's highest atom under the layer alone. Atoms count as bonded within 1.22 times the sum of their covalent radii plus 0.1 Å, and hollows of different stacking aren't told apart. Wavenumbers are with the slab held still, so by the reduced mass the stretch of a bond to one of its atoms is too low, by up to about half where that atom is much the lighter. The layer is held still too, so the stretch of a heavy atom's bond to one of its light atoms can be several times too low. The layer serves as the surface. Its atoms stay near their places in the lowest arrangement found in which all touch the slab, and none of the slab's moves by over about 1.8 Å. Each energy is taken against that layer alone. Whatever the equation names is added to the whole layer. Whether such a layer would form, or last at a process's temperature, isn't tested here. Each reactant and product is at its lowest found, in a cell of its own with the whole layer.", "the_layer_alone_in_rev-vdW-DF2": {"copies_by_their_bonds": {"Si to 3 Mo and 2 Si": 8, "Si to 2 Mo and 1 Si": 4, "Si to 1 Mo and 1 Si": 4, "Si to 2 Mo and 2 Si": 2, "Si to 1 Mo": 2}, "contacts_of_bonding_length_between_copies": {"Si–Si": 27}}, "search": "The learned potential PET-MAD began 18 scans and 40 guesses with the bonds half made, and refined the lowest. Another search began from a low pose of MoO2* that DFT had relaxed, and DFT also tried pulling that apart. DFT tried only the lowest few paths, and a lower one may exist. Moves between sites are taken to be faster than the step.", "known_errors": ["Against 15 barriers of small molecules on Ru, Rh, Ir and NiAl, derived from measurements (three are those of functionals that match molecular beams, one of them RPBE), the mean absolute error was 0.41 eV (46% of the mean size) in rev-vdW-DF2, 0.50 (55%) in r²SCAN+rVV10, 0.35 (39%) in optB88-vdW and 0.16 (18%) in RPBE. On average rev-vdW-DF2 put the 7 from the gas 0.56 eV (77%) too low, the 5 splittings on the surface 0.29 eV (31%) too low and the 3 recombinations 0.28 eV (22%) too high. In rev-vdW-DF2, 29 differences between them of over 0.2 eV (0.87 on average) were 58% off, and 86% had the right sign. So rev-vdW-DF2 missed our pass mark (0.2 eV and 25%, with differences under 50% off and 85% right in sign). RPBE met it. Trends between faces are barely tested. No measured case had a halogen, a precursor or a large ligand, or was on Mo or a silicide.", "In all 26 whole reactions that were checked against tabulated enthalpies (of metal halides, carbonyls and RuO₄), all four methods put the way from the gaseous precursor to the film too far uphill, by a mean 1.6 to 1.9 eV a molecule (47% to 57% of the mean size). Their spread doesn't show this error, and how it's shared among the steps is unknown.", "That check is of clean faces. Among spectators only two values were checked, water's binding among O on Ru and CO's barrier to burning among O on Rh (with 0.44 of a layer, against the measured 0.5), and the mean absolute error was 0.18 eV (20% of the mean size) in rev-vdW-DF2, 0.33 (37%) in r²SCAN+rVV10, 0.18 (21%) in optB88-vdW and 0.27 (30%) in RPBE. These are too few for a pass.", "A lower arrangement may exist. A fragment that is no step's reactant has seldom had such a start.", "Of 161 random states and tops on covered faces, a search twice as long from another seed found one lower by over 0.1 eV for 29 (18%), by 1.12 eV at most, and only a higher one for 25. It found one for 1 of the 2 that had none.", "In 14 random cases with no spin in the narrower cells, VASP's r²SCAN+rVV10 gave the saddles' heights over their two ends within 0.008 eV of this program's on average (1.0% of their mean size), and 0.04 eV at worst."], "outcome": "The top is a saddle that was converged on DFT's forces, with a negative curvature along its mode. DFT relaxations from its two sides gave the structures before and after it. Those could stop at 0.05 eV/Å, so either may be a shelf and no true minimum.", "top_above_the_reactants_eV": {"covered": {"rev-vdW-DF2": 0.4, "r²SCAN+rVV10": 0.47, "optB88-vdW": 0.36, "RPBE": 0.28, "range": "0.19 eV, 50% of their mean size (0.11 eV without RPBE)"}, "clean": {"rev-vdW-DF2": 1.22, "r²SCAN+rVV10": 1.28, "optB88-vdW": 1.21, "RPBE": 1.32}}, "top_above_the_products_eV": {"covered": {"rev-vdW-DF2": 1.49, "r²SCAN+rVV10": 1.68, "optB88-vdW": 1.5, "RPBE": 1.37, "range": "0.31 eV, 21% of their mean size (0.19 eV without RPBE)"}, "clean": {"rev-vdW-DF2": 0.41, "r²SCAN+rVV10": 0.38, "optB88-vdW": 0.4, "RPBE": 0.38}}, "reaction_energy_eV": {"covered": {"rev-vdW-DF2": -1.09, "r²SCAN+rVV10": -1.22, "optB88-vdW": -1.14, "RPBE": -1.09, "range": "0.13 eV, 11% of their mean size (0.13 eV without RPBE)", "signs": "agree"}, "clean": {"rev-vdW-DF2": 0.81, "r²SCAN+rVV10": 0.9, "optB88-vdW": 0.82, "RPBE": 0.94}}, "rise_of_the_top_from_the_clean_face_eV": {"rev-vdW-DF2": -0.17, "r²SCAN+rVV10": -0.33, "optB88-vdW": -0.29, "RPBE": -0.3, "range": "0.16 eV, 59% of their mean size (0.16 eV without RPBE)", "signs": "agree"}, "rates": {"about": "By transition-state theory, at kT/h over the highest in free energy of the top and the two sides, with no tunnelling, diffusion or count of equivalent paths. Where two fragments meet, a constant is per site, and is to be multiplied by both coverages. The adsorbate's atoms vibrate harmonically on a rigid slab, with imaginary modes and those under 50 cm⁻¹ raised to that, which understates the entropy of what is loosely bound. They leave out the layer's own vibrations and the entropy of its arrangements.", "°C": [200, 300, 400], "forward": {"rev-vdW-DF2_zero_point_change_to_the_top_eV": -0.01, "rev-vdW-DF2_prefactor_over_the_top_at_300_°C_per_s": "3.9e+12", "log10_rate_constant_per_s": {"rev-vdW-DF2": [8.5, 9.2, 9.7], "r²SCAN+rVV10": [7.7, 8.6, 9.2], "optB88-vdW": [8.9, 9.6, 10.1], "RPBE": [9.7, 10.2, 10.6], "range": [2.0, 1.6, 1.4], "range_without_RPBE": [1.2, 1.0, 0.9]}}, "backward": {"rev-vdW-DF2_zero_point_change_to_the_top_eV": -0.03, "rev-vdW-DF2_prefactor_over_the_top_at_300_°C_per_s": "1.5e+13", "log10_rate_constant_per_s": {"rev-vdW-DF2": [-2.4, 0.3, 2.3], "r²SCAN+rVV10": [-4.5, -1.4, 0.8], "optB88-vdW": [-2.6, 0.2, 2.2], "RPBE": [-1.2, 1.3, 3.1], "range": [3.3, 2.7, 2.3], "range_without_RPBE": [2.1, 1.7, 1.5]}}}, "in_rev-vdW-DF2": {"apart": {"MoO2*": "Mo to 1 Mo and 6 Si; O to 2 Si", "MoO*": "Mo to 1 Mo and 6 Si; O to 1 Si", "O*": "O to 2 Si"}, "along_the_path": {"before": {"eV_against_the_top_on_the_structures_mesh": -0.38, "parting_Mo1–O2_Å": 2.22, "bonded": "Mo to 1 Mo and 6 Si; O to 2 Si"}, "top": {"eV_against_the_top_on_the_structures_mesh": 0.0, "parting_Mo1–O2_Å": 2.96, "bonded": "Mo to 1 Mo and 6 Si; O to 2 Si"}, "after": {"eV_against_the_top_on_the_structures_mesh": -0.1, "parting_Mo1–O2_Å": 3.27, "bonded": "Mo to 1 Mo and 6 Si; O to 2 Si"}}, "at_the_top": {"bonds_to_the_slab_Å": {"Mo1–Si(l)": [2.48, 2.53, 2.57, 2.7, 2.71], "Mo1–Si(s)": [2.63], "Mo1–Mo(s)": [3.16], "O2–Si(l)": [1.7, 1.75]}, "own_bonds_Å": {"Mo1–O3": 1.72}, "bader_charge_e": -1.46, "bader_charges_e": {"Mo1": 0.94, "O2": -1.6, "O3": -0.8}, "work_function_eV": {"the_layer_alone": 4.7, "with_it": 5.04}, "wavenumbers_cm-1": "90 107 150 154 214 233 483 569 892", "structure_Å": "Mo1 0.00 0.00 2.21; O2 -1.28 -2.61 2.79; O3 0.73 0.05 3.76; Mo(s) -1.48 -0.10 -0.59; Si(s) 0.87 -1.07 -0.03; Si(l) 1.85 0.98 0.78; Si(l) -2.22 -1.51 1.91; Si(l) -2.40 0.92 2.09; Si(l) -0.55 2.01 0.87; Si(l) 0.12 -2.66 1.74"}}, "doubts": ["Some of these results are doubtful; see the notes after them."], "notes_on_the_results": {"doubts": ["MoO2* moves distant atoms of the slab or the layer by up to 0.67 Å, so its energy may include a change of the face itself.", "In MoO2* one Mo–O bond is 2.22 Å, against another's 1.71, so that ligand has nearly left.", "MoO* moves distant atoms of the slab or the layer by up to 0.59 Å, so its energy may include a change of the face itself.", "In rev-vdW-DF2 1 of 5 starts of MoO* didn't stay as they were. The lowest of those moved an atom of the surface by 1.6 Å, 0.15 eV above the given state.", "O* moves distant atoms of the slab or the layer by up to 0.68 Å, so its energy may include a change of the face itself.", "On a rigid slab the saddle has no imaginary mode, so its lowest one is left out of the rates.", "The top moves distant atoms of the slab or the layer by up to 0.72 Å, so its energy may include a change of the face itself.", "In rev-vdW-DF2 the minimum just after the top is shallow, and lies about 1.39 eV above the products' own states. The way on from there wasn't followed, so the barrier may be too low."]}, "run_times": ["a search for a fragment's layers with the learned potential PET-MAD (104 atoms): 2,033 s on 16 vCPUs (AMD EPYC).", "anneals by molecular dynamics, and relaxations with a learned potential, and not DFT (92 atoms): 119 s on one shared H100.", "relaxations with a learned potential, and not DFT (92 atoms): 2 s on one shared H100.", "rev-vdW-DF2 relaxation of a slab in our DFT code, 5 runs (92 atoms): 88 to 189 s each on 16 vCPUs (AMD EPYC).", "rev-vdW-DF2 single point on a slab in our DFT code, with a search for lower electronic states, 4 runs (92 to 95 atoms): 17 to 721 s each on 16 vCPUs (AMD EPYC, Intel Xeon).", "a search for a fragment's poses with the learned potential PET-MAD (95 atoms): 575 s on 16 vCPUs (AMD EPYC).", "a search for a step's saddles with the learned potential PET-MAD, 2 runs (95 atoms): 1,207 to 1,756 s each on 16 vCPUs (AMD EPYC).", "rev-vdW-DF2 search for a saddle and its ends in our DFT code, with the learned potential PET-MAD choosing the steps, 3 runs (95 atoms): 1,360 to 7,438 s each on 16 vCPUs (AMD EPYC, Intel Xeon).", "r²SCAN+rVV10 single point on a slab in our DFT code, with a search for lower electronic states, 2 runs (92 to 95 atoms): 144 to 210 s each on 16 vCPUs (AMD EPYC, Intel Xeon).", "optB88-vdW single point on a slab in our DFT code, with a search for lower electronic states, 2 runs (92 to 95 atoms): 67 to 92 s each on 16 vCPUs (AMD EPYC, Intel Xeon).", "RPBE single point on a slab in our DFT code, with a search for lower electronic states, 2 runs (92 to 95 atoms): 105 to 129 s each on 16 vCPUs (Intel Xeon).", "rev-vdW-DF2 force constants of an adsorbate by finite differences in our DFT code (95 atoms): 481 s on 16 vCPUs (Intel Xeon)."]}